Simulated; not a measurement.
{"formula": "LaMg2Au2Zn2", "space_group": "R-3m", "property": "Mössbauer parameters", "of": {"nucleus": "197Au"}, "method": {"name": "r²SCAN", "program": "dft", "known_error": "Those of linear gold(I) were 11 to 38% too small, and those of square-planar gold(III) up to 1.9 mm/s off, most of all where the measured one is near zero."}, "notes": ["Spin–orbit coupling is left out, which can move the gradients at and beside Au. In our tests it moved some heavy elements' by next to nothing, and Bi's in Bi₂Se₃ by over half.", "The line was fitted to shifts from −1.47 to +2.45 mm/s, so one outside that range may be further off."], "structure": {"cell": {"a": 4.521, "c": 24.857}, "sites": [["La", "3a", 0, 0, 0], ["Mg", "6c", 0, 0, 0.1344], ["Au", "6c", 0, 0, 0.2469], ["Zn", "6c", 0, 0, 0.4164]], "relaxed_in": "r²SCAN", "starting_structure": "a calculated one from the Alexandria database"}, "values": {"sites": {"Au": {"isomer_shift_mm_per_s": null, "quadrupole_splitting_mm_per_s": 2.29, "Vzz_1e21_V_per_m2": 21.6, "asymmetry": 0, "Vzz_axis": "along c (towards a neighbouring Mg)"}}}, "ground_state": {"method": "r²SCAN", "program": "dft", "energy_above_hull_meV_per_atom": 40, "magnetic_order": "none"}, "notes_on_the_results": {"notes": ["The parameters are for atoms at rest. Velocities are for the γ ray of 77.3 keV. The splitting has the sign of eQVzz, for the ground level's tabulated quadrupole moment Q of +547 mb (Stone, IAEA, INDC(NDS)-0833, 2021).", "At Au the isomer shift comes out as +4.94 mm/s.", "By Löwdin's projections in the DFT code, Au's d orbitals hold 9.74 electrons, and dxy + dx²−y² − (dxz + dyz)/2 − dz² is −0.01, with z along the axis of Vzz. These counts move charge from anions to cations, so they compare only between sites with like neighbours, and to about 0.03 electron. A positive imbalance makes Vzz more positive, but uneven p orbitals, which aren't counted, often outweigh it.", "The isomer shift is against a source in Pt, from the density at the nucleus by a straight line that is fitted to the measured shifts of 12 sites. It misses those by nearly a fifth of their range, so the shift isn't given as a value."]}, "run_times": {"this_property": ["r²SCAN single point with electric field gradients (7 atoms, 2,916 k-points): 2.0 min on 4 vCPUs (Intel Xeon).", "r²SCAN single point with electric field gradients on a coarser k-mesh as a check (7 atoms, 1,372 k-points): 37 s on 4 vCPUs (Intel Xeon).", "r²SCAN single point (7 atoms, 722 k-points): 24 s on 4 vCPUs (AMD EPYC).", "Together these used 12 vCPU-minutes."]}}